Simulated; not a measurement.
{"formula": "La2NiSnN", "space_group": "P2_1/m", "property": "Bader charges", "method": {"name": "r²SCAN, with Bader's analysis of the density", "program": "our DFT code", "known_error": "In our tests on over 100 crystals, our DFT code's and VASP's mean charges of an element differed by 0.01 e in the median, and by about 0.3 e at most, in perchlorates, where our DFT code's match a calculation with all the electrons."}, "notes": ["A Bader charge is not an oxidation state: in a salt it's usually smaller, and in an alloy it also counts how the atoms share the space.", "Our own script averages the atoms' charges, and gives any maximum of the density on a bond between two like atoms of a non-metal or metalloid to those atoms.", "Electrons between the atoms, as in an electride, count as an atom's unless the density has a maximum there.", "The values leave out spin–orbit coupling."], "structure": {"cell": {"a": 6.917, "b": 3.899, "c": 8.976, "beta": 108.83}, "sites": [["La", "2e", 0.2095, 0.25, 0.368], ["La", "2e", 0.2139, 0.25, 0.9727], ["Ni", "2e", 0.5631, 0.25, 0.7662], ["Sn", "2e", 0.6913, 0.25, 0.3072], ["N", "2e", 0.8507, 0.25, 0.8419]], "relaxed_in": "r²SCAN", "starting_structure": "a calculated one from the Alexandria database"}, "values": {"mean_charges_e": {"La": 1.6, "Ni": -0.44, "Sn": -1.09, "N": -1.67}, "mean_basin_volumes_Å3": {"La": 22.9, "Ni": 17.8, "Sn": 36.0, "N": 15.0}}, "ground_state": {"method": "r²SCAN", "program": "our DFT code", "energy_above_hull_meV_per_atom": 32, "magnetic_order": "none"}, "run_times": {"this_property": ["Our DFT code, r²SCAN single point with Bader charges (10 atoms, 384 k-points): 20 s on 16 vCPUs (AMD EPYC)."]}}